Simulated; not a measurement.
{"formula": "Sr2MgIn8", "space_group": "P4/mmm", "property": "orbital make-up of the electronic states", "method": {"name": "r²SCAN, with Löwdin's projections of the states", "program": "our DFT code", "known_error": "In our tests on 61 crystals, our DFT code and VASP agreed within 0.05 eV on a centre and 1 point on a share nine times in ten, but another choice of orbitals often changes a share by 10 to 60% of itself, and typically moves a centre by 0.1 eV, or by 0.3 for an early metal's d and 0.7 for a metal's p."}, "notes": ["Our DFT code projects the states on free atoms' orbitals, made orthogonal by Löwdin's method, and our own script averages over energy, so counts and shares are approximate.", "A shell's centre is the mean energy of the middle 80% of its filled states, over all its element's atoms, and its marks are the means around their 10% and 90% points. Its count includes its share of the bonds, so a formally empty shell has one too.", "Energies are from the Fermi level, and states are counted down to −17 eV. A shell may have gaps between its marks, so its centre is a mean and needn't be a level. Weight in a distant band can pull a mark far out, and the centre too.", "Densities of states are of both spins, and are converged to about 5%, except beside narrow peaks and in dips. Those at the Fermi level are averaged over about 0.1 eV, so beside a steep edge they take in its tail.", "The rest of the states lies in shells that aren't named, such as most elements' outer s, or in no orbital, as between the atoms. Most metals' empty p shells aren't projected on, so their neighbours' counts and shares take in part of that weight.", "The empty d shell of Sr is projected on for the shares, and not for the counts.", "The d shell of Sr is wide enough to take in part of the neighbours' states, so its weight at the Fermi level can be too high.", "These states are calculated without spin–orbit coupling, which would split In 5p."], "structure": {"cell": {"a": 4.974, "c": 12.362}, "sites": [["Sr", "2g", 0, 0, 0.3127], ["Mg", "1a", 0, 0, 0], ["In", "2e", 0, 0.5, 0.5], ["In", "2h", 0.5, 0.5, 0.3009], ["In", "4i", 0, 0.5, 0.1294]], "relaxed_in": "r²SCAN", "starting_structure": "a calculated one from the Alexandria database"}, "values": {"filled_shells": {"In 5s": {"electrons_per_atom": 1.4, "centre_eV": -5.03, "lower_mark_eV": -7.6, "upper_mark_eV": -1.8}, "In 5p": {"electrons_per_atom": 2.1, "centre_eV": -2.42, "lower_mark_eV": -6.3, "upper_mark_eV": -0.4}}, "states_at_the_fermi_level_per_eV_per_atom": 0.46, "mean_states_per_eV_per_atom_in_ranges_from_the_fermi_level": {"−1.5 to 0 eV": 0.51, "−0.3 to 0 eV": 0.45, "0 to 0.3 eV": 0.44, "0 to 1.5 eV": 0.43}, "shares_at_the_fermi_level_percent": {"In 5p": 61, "Sr 4d": 18, "In 5s": 17, "the rest": 4}, "states_at_the_fermi_level_per_eV_per_atom_of_its_element": {"Sr 4d": 0.45, "In 5s": 0.11, "In 5p": 0.39}}, "ground_state": {"method": "r²SCAN", "program": "our DFT code", "energy_above_hull_meV_per_atom": 93, "magnetic_order": "none"}, "notes_on_the_results": {"notes": ["Within 1.5 eV of the Fermi level the density of states, per eV and atom and averaged over about 0.1 eV, is highest (0.60) at −1.20 eV. It stays above half of that from −2.48 to +0.53 eV, which reaches beyond those 1.5 eV. Within 1.5 eV of the Fermi level it is lowest (0.30) at +0.55 eV."]}, "run_times": {"this_property": ["Our DFT code, r²SCAN single point with density of states, 2 runs (11 atoms, 147 k-points, 1,014-point k-mesh for the density of states): 19 to 20 s each on 16 vCPUs (AMD EPYC).", "Of these, the runs added for the analysis of the shells (methods run: r²SCAN) used 5.1 vCPU-minutes.", "Of these, the runs added for the analysis of the Fermi level (methods run: r²SCAN) used 5.3 vCPU-minutes.", "A calculation may also rest on runs that weren't added for it."]}}